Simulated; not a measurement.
{"formula": "YbYSe3", "space_group": "Cmcm", "property": "relaxed structure and formation energy", "method": {"name": "r²SCAN+rVV10", "program": "our DFT code", "known_error": "On compounds with a large volume per atom in our tests, it missed measured formation enthalpies by 0.06 eV per atom and volumes by 1.7% on average. Its competing phases and elements may have used any of our builds. Put on one zero, their energies agreed within 0.13 meV per atom in nine of ten, but about one magnetic run in fifty ended in another state."}, "notes": ["The values with spin–orbit coupling rest on a further run, with no atom moved and the spins started along c. All the others leave it out. In our tests on six compounds, our DFT code and VASP differed by 0.01 eV per atom on average in the coupling's effect on the formation energy.", "The hull is built from a list of measured and predicted phases of these elements, in the same method. Most of those were relaxed by a learned potential and then loosely by DFT, which in a few left the potential's cell as it was.", "In our tests the cohesive energies of 22 transition metals missed by 0.4 eV per atom on average, and a compound carries its elements' errors in proportion.", "The states at the Fermi level are averaged over about 0.1 eV.", "A label such as Se1 counts that element's sites, in the structure's order.", "The formation energy is relative to fcc Yb, hcp Y (ferromagnetic in r²SCAN+rVV10, unlike the real metal; the moments lower that metal by about 40 meV per Y atom) and trigonal Se.", "Our list of phases has no other structure of this formula, so none was compared.", "r²SCAN binds trivalent Yb too weakly, by about 0.6 eV for each Yb atom beyond its usual error, and divalent YbCl₂ by 0.4, in our tests against measurement. It also puts Yb's filled 4f levels too high, which narrows the gap of a compound of divalent Yb or closes it.", "r²SCAN+rVV10 can give a metal moments that are too large, or that the real one lacks, and can choose the wrong order."], "caution": "Some of these results are doubtful; see the notes after them.", "values": {"formation_energy_eV_per_atom": -2.024, "energy_above_hull_meV_per_atom": 49, "cohesive_energy_eV_per_atom": 4.96, "band_gap_eV": 0.0, "states_at_fermi_level_per_eV_per_atom": 0.36, "unenhanced_sommerfeld_coefficient_mJ_per_K2_per_mol_of_atoms": 0.85, "density_g_per_cm3": 6.59, "volume_Å3_per_atom": 25.13, "magnetic_order": "antiferromagnetic", "kind_of_order_is_decided_in_this_method": true, "net_moment_μB_per_formula_unit": 0.0, "formation_energy_with_spin_orbit_eV_per_atom": -2.039, "band_gap_with_spin_orbit_eV": 0.0, "states_at_fermi_level_with_spin_orbit_per_eV_per_atom": 0.49, "dimensions_of_bonding": 3, "is_polar": false, "nearest_neighbours_Å": {"Yb–Se": 2.74, "Y–Se": 2.83}, "neighbours": {"Yb": "6 Se (2 at 2.74 and 4 at 2.83 Å) [YbSe₆ octahedron, angles 85 to 95°]", "Y": "8 Se (2 at 2.83, 4 at 2.96 and 2 at 3.43 Å)", "Se1": "2 Yb at 2.74 Å and 2 Y at 2.83 Å", "Se2": "2 Yb at 2.83 Å and 3 Y (2 at 2.96 and 1 at 3.43 Å)"}, "shortest_distances_of_other_pairs_Å": {"Yb–Yb": 3.93, "Y–Y": 3.93}, "lowest_mixture_of_other_formulas": [{"formula": "Yb3Se4", "space_group": "C2/m", "share_of_atoms": 0.467, "formation_energy_eV_per_atom": -2.077, "structure_is_by_analogy": true}, {"formula": "Y2Se3", "space_group": "Fddd", "share_of_atoms": 0.278, "formation_energy_eV_per_atom": -2.192, "structure_is_from": "the Materials Project"}, {"formula": "Y8Se15", "space_group": "Amm2", "share_of_atoms": 0.256, "formation_energy_eV_per_atom": -1.936, "structure_is_by_analogy": true}], "energy_above_that_mixture_meV_per_atom": 49}, "structure": {"cell": {"a": 3.933, "b": 12.991, "c": 9.837}, "sites": [["Yb", "4a", 0, 0, 0], ["Y", "4c", 0, 0.2501, 0.25], ["Se", "4c", 0, 0.9063, 0.25], ["Se", "8f", 0, 0.3531, 0.5706]], "relaxed_in": "r²SCAN+rVV10", "before_relaxation": {"source": "a guess, made by putting other elements into another crystal's structure, and relaxing or resizing it with learned potentials", "space_group": "Cmcm", "cell": {"a": 3.926, "b": 13.394, "c": 9.628}, "sites": [["Yb", "4a", 0, 0, 0], ["Y", "4c", 0, 0.2497, 0.25], ["Se", "4c", 0, 0.9032, 0.25], ["Se", "8f", 0, 0.3549, 0.5686]]}}, "notes_on_the_results": {"notes": ["DFT reaches this structure both by itself and after a learned potential has taken the relaxation's first steps. No distortion of lower symmetry was looked for, except any that an order of spins or orbitals brings, so the crystal may be unstable against one.", "Through its 6 Se, Yb shares edges with 2 Yb and 6 Y, and corners with 2 Yb (Yb–Se–Yb 127°) and 4 Y. Through its 8 Se, Y shares faces with 2 Y, edges with 6 Yb and 4 Y, and corners with 4 Yb.", "The relaxed crystal is itself among the listed phases, one built by analogy with a form of SmYbSe₃.", "With an open 4f shell on Yb, the crystal may really have a gap: in our tests r²SCAN left none in NaYbS₂, to which HSE06 gave 2.2 eV."]}, "run_times": {"relaxation_and_ground_state": ["The learned potential PET-MAD, first guess at the structure, which DFT may not use (10 atoms): 13 s on 4 vCPUs (AMD EPYC).", "Our DFT code, r²SCAN+rVV10 single point, 3 runs (10 atoms): from 6 s (144 k-points, light settings) to 12 s (48 k-points, spin-polarised) on 4 vCPUs (AMD EPYC), summing to 29 s.", "Our DFT code, r²SCAN+rVV10 single point, 17 runs (spin-polarised): from 6 s (10 atoms, 144 k-points, light settings) to 2.6 min (20 atoms, 240 k-points) on 16 vCPUs, summing to 9.1 min.", "Our DFT code, r²SCAN+rVV10 relaxation, 6 runs (spin-polarised): from 9 s (10 atoms, 81 k-points, 4 steps) to 1.9 min (20 atoms, 240 k-points, 5 steps) on 16 vCPUs, summing to 4.5 min.", "Our DFT code, r²SCAN+rVV10 single point with band energies (20 atoms, 240 k-points, bands at 174 k-points, spin-polarised): 3.0 min on 16 vCPUs (Intel Xeon).", "Our DFT code, r²SCAN+rVV10 single point with density of states (20 atoms, 40 k-points, 320-point k-mesh for the density of states, spin-polarised): 94 s on 16 vCPUs (Intel Xeon).", "Our DFT code, r²SCAN+rVV10+SOC single point with density of states (20 atoms, 40 k-points, 320-point k-mesh for the density of states): 3.1 min on 16 vCPUs (Intel Xeon).", "Together these used 5.7 vCPU-hours."]}}